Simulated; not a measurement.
{"material": "amorphous C₉₁H₉ at 3.035 g/cm³", "family": "covalent amorphous films", "design": {"base": "C", "second": "H", "second_percent": 9, "third": null, "third_percent": 0, "fourth": null, "fourth_percent": 0, "packing": 92}, "nominal_atomic_percent": {"C": 91.0, "H": 9.0}, "method": "One cell of this glass, which learned potentials quenched from the melt and DFT then relaxed. One cell's values scatter about the glass's. Springs hindered gas molecules from forming while it was hot, and where there is Si they also hinder any O from bonding to C or H. The density is an input. So fast a quench leaves far more dangling bonds than a real film has, and the composition may really crystallise or unmix. VASP then calculated the cells in r²SCAN+rVV10 at one k-point, without spin. A cell counts as relaxed if no force is over 0.15 eV/Å. A learned potential proposes how the ions follow a strain or a field, and directions in which it slides are pinned. That can leave one cell's modulus a fifth too high. The moduli are Voigt's averages, an upper bound. Neighbours are counted within 0.4 Å of the sum of their covalent radii but not across four-membered rings, and their means are over the atoms other than hydrogen. The mean bond length averages each kind of bond's median, and leaves out bonds to hydrogen. The formation energy is from the elements' crystals and molecules, whose runs had their own cutoff and k-meshes, with no correction. The electrons' responses are plain r²SCAN's. The spectrum is of independent electrons on a finer mesh, with the empty bands raised by HSE06's shift. The index is at 633 nm, from ε∞ in a finite field, with that spectrum's dispersion. A defect's absorption can pull a cell's index below √ε∞.", "check_against_measurements": {"summary": "Against measurements on deposited films, at their measured densities, this method's mean error, and its root-mean-square error in a change, were: Young's modulus 15% high and 31% (9 cases, and 4 with no value); index 31% high and 76% (10 cases, and 7 with no value); dielectric constant κ 4% low and 23% (13 cases, and 1 with no value). Over amorphous materials of all sorts, they were 1% high and 2% for 50 bond lengths, and 1% high and 13% for 53 coordination numbers. The index did no better than predicting no change. No formation energy or thermal conductivity was compared.", "properties": {"Young's modulus": {"bar": "missed, with an error in a change of 31%, against a bar of 22% and 143% for predicting no change", "least_change_taken_as_resolved": "37%"}, "dielectric constant κ": {"bar": "missed, with an error in a change of 23%, against a bar of 15% and 40% for predicting no change", "least_change_taken_as_resolved": "27%"}, "mean bond length": {"bar": "missed, with an error in a change of 2.7% among films, against a bar of 2% and 22% for predicting no change", "least_change_taken_as_resolved": "4%"}, "mean coordination number": {"bar": "missed, with an error in a change of 13% (15% among films), against a bar of 10% and 69% for predicting no change", "least_change_taken_as_resolved": "17%"}}, "failed": {"refractive index": "an error in a change of 76%, against a bar of 3.5% and 18% for predicting no change"}}, "atoms_in_the_cell": {"C": 99, "H": 10}, "density_g_per_cm3": 3.035, "youngs_modulus_gpa": 665.771, "mean_coordination": 3.677, "mean_bond_length_angstrom": 1.504, "formation_energy_ev_per_atom": 0.539, "pressure_gpa": 16.251, "bulk_modulus_gpa": 355.235, "shear_modulus_gpa": 280.292, "hse06_gap_between_levels_at_gamma_ev": 0.675, "failures": ["It gave no response to a field. Its ε∞ was very uneven or far too large, as a level in the gap can make it, and is left out."], "structure_from_the_learned_potential": {"cubic_cell_side_angstrom": 8.689, "positions_angstrom": {"C": [[1.068, 6.169, 7.858], [3.402, 6.853, 6.693], [6.482, 0.37, 0.496], [3.952, 4.518, 4.56], [5.799, 2.261, 6.975], [8.53, 6.214, 5.539], [1.479, 7.778, 5.526], [8.139, 8.551, 2.754], [2.813, 0.042, 2.143], [2.837, 8.069, 3.46], [0.969, 7.712, 7.996], [7.915, 7.529, 6.23], [6.673, 6.869, 3.834], [5.579, 1.975, 2.072], [1.296, 4.229, 6.39], [8.366, 3.835, 4.647], [0.482, 1.394, 4.236], [5.264, 1.771, 4.793], [7.212, 4.395, 1.265], [0.045, 7.613, 1.879], [5.771, 0.729, 6.904], [6.734, 4.519, 6.358], [4.72, 7.055, 6.026], [4.376, 1.41, 0.07], [5.713, 1.629, 0.696], [0.472, 3.185, 2.152], [2.31, 5.656, 8.601], [3.182, 1.99, 0.797], [7.565, 3.41, 2.262], [0.796, 3.606, 0.738], [2.51, 1.528, 2.172], [2.557, 0.191, 5.78], [6.053, 7.966, 1.353], [5.349, 7.434, 3.558], [4.042, 3.829, 5.892], [0.37, 1.029, 6.61], [1.067, 5.698, 6.42], [1.599, 2.243, 4.743], [6.967, 3.092, 6.467], [8.56, 7.836, 0.362], [2.018, 6.255, 2.388], [8.341, 4.52, 0.42], [6.52, 2.619, 2.853], [0.765, 6.735, 2.775], [4.442, 0.299, 7.704], [0.846, 1.993, 0.433], [7.542, 6.733, 8.611], [4.388, 4.62, 7.228], [0.961, 1.777, 1.969], [5.365, 8.389, 2.493], [3.06, 6.54, 3.41], [0.209, 1.017, 2.963], [1.955, 3.557, 7.461], [5.286, 2.542, 8.305], [2.229, 8.556, 8.339], [4.119, 1.324, 3.954], [6.932, 7.304, 7.318], [6.49, 6.667, 0.988], [3.56, 0.083, 4.593], [7.344, 8.655, 5.193], [1.817, 1.498, 6.081], [8.501, 5.664, 8.45], [2.126, 4.158, 0.161], [3.176, 8.369, 7.125], [5.15, 5.167, 3.92], [6.52, 5.633, 4.312], [7.76, 7.856, 3.985], [3.41, 3.54, 0.785], [4.507, 6.298, 3.166], [3.895, 4.06, 2.16], [6.221, 5.37, 1.509], [7.465, 2.64, 5.132], [3.474, 3.609, 3.376], [5.776, 6.597, 6.756], [0.362, 7.076, 4.326], [6.705, 8.685, 7.755], [0.98, 3.553, 5.249], [2.666, 7.956, 0.963], [2.902, 2.255, 3.574], [8.549, 4.033, 3.188], [6.381, 2.466, 4.193], [4.866, 0.957, 2.736], [4.843, 8.037, 4.954], [4.581, 3.809, 8.518], [8.528, 1.519, 8.145], [7.837, 0.371, 8.664], [0.489, 8.19, 6.65], [3.592, 5.845, 7.763], [2.433, 6.575, 1.08], [2.252, 6.456, 5.795], [2.738, 5.671, 4.588], [5.852, 0.383, 5.422], [5.734, 5.187, 6.926], [8.214, 1.232, 5.341], [2.127, 1.493, 8.539], [7.576, 5.068, 5.219], [4.993, 5.131, 2.364], [4.715, 2.486, 5.985], [2.199, 2.245, 7.287]], "H": [[3.031, 3.574, 5.975], [5.229, 4.492, 0.341], [1.798, 8.254, 3.674], [3.931, 1.842, 6.353], [1.884, 5.085, 4.275], [4.315, 6.256, 8.472], [7.862, 3.115, 7.062], [0.011, 5.077, 2.972], [7.766, 2.259, 8.113], [4.745, 8.118, 8.284]]}}, "structure_relaxed_by_dft": {"cubic_cell_side_angstrom": 8.689, "positions_angstrom": {"C": [[1.063, 6.17, 7.852], [3.408, 6.834, 6.678], [6.493, 0.373, 0.503], [3.942, 4.526, 4.557], [5.805, 2.265, 6.98], [8.528, 6.218, 5.533], [1.486, 7.776, 5.519], [8.154, 8.546, 2.749], [2.842, 0.045, 2.142], [2.829, 8.074, 3.472], [0.982, 7.713, 7.997], [7.929, 7.532, 6.229], [6.664, 6.885, 3.832], [5.543, 1.997, 2.073], [1.282, 4.225, 6.391], [8.36, 3.842, 4.648], [0.481, 1.395, 4.237], [5.269, 1.767, 4.81], [7.21, 4.393, 1.278], [0.095, 7.647, 1.88], [5.777, 0.727, 6.905], [6.709, 4.531, 6.35], [4.722, 7.055, 6.015], [4.387, 1.406, 0.063], [5.717, 1.616, 0.703], [0.459, 3.184, 2.157], [2.297, 5.656, 8.598], [3.187, 1.992, 0.802], [7.56, 3.389, 2.26], [0.805, 3.605, 0.743], [2.517, 1.538, 2.175], [2.561, 0.191, 5.779], [6.036, 7.948, 1.341], [5.336, 7.442, 3.559], [4.039, 3.828, 5.89], [0.383, 1.036, 6.617], [1.058, 5.697, 6.42], [1.611, 2.248, 4.738], [6.97, 3.107, 6.477], [8.59, 7.853, 0.368], [2.019, 6.239, 2.396], [8.354, 4.518, 0.417], [6.507, 2.61, 2.873], [0.763, 6.701, 2.779], [4.455, 0.292, 7.7], [0.852, 1.998, 0.428], [7.549, 6.734, 8.629], [4.365, 4.603, 7.225], [0.96, 1.783, 1.97], [5.326, 8.388, 2.477], [3.053, 6.549, 3.411], [0.189, 1.036, 2.963], [1.978, 3.561, 7.451], [5.279, 2.533, 8.31], [2.249, 8.544, 8.337], [4.12, 1.335, 3.964], [6.953, 7.306, 7.313], [6.46, 6.657, 0.966], [3.564, 0.095, 4.591], [7.352, 8.659, 5.196], [1.832, 1.501, 6.081], [8.511, 5.668, 8.47], [2.123, 4.157, 0.159], [3.185, 8.367, 7.117], [5.153, 5.166, 3.906], [6.523, 5.645, 4.301], [7.768, 7.852, 3.987], [3.401, 3.538, 0.784], [4.496, 6.3, 3.149], [3.882, 4.057, 2.159], [6.215, 5.359, 1.503], [7.471, 2.646, 5.146], [3.453, 3.62, 3.375], [5.764, 6.609, 6.779], [0.359, 7.063, 4.318], [6.713, 8.688, 7.769], [0.991, 3.571, 5.233], [2.708, 7.942, 0.966], [2.894, 2.258, 3.577], [8.533, 4.028, 3.189], [6.379, 2.482, 4.211], [4.84, 0.965, 2.724], [4.847, 8.046, 4.947], [4.568, 3.803, 8.518], [8.537, 1.519, 8.138], [7.848, 0.372, 8.658], [0.507, 8.193, 6.651], [3.579, 5.834, 7.761], [2.46, 6.565, 1.083], [2.247, 6.445, 5.79], [2.734, 5.665, 4.588], [5.864, 0.389, 5.416], [5.71, 5.197, 6.935], [8.219, 1.239, 5.348], [2.135, 1.488, 8.54], [7.569, 5.078, 5.221], [4.994, 5.12, 2.375], [4.718, 2.488, 5.994], [2.222, 2.244, 7.286]], "H": [[3.031, 3.533, 5.929], [5.213, 4.492, 0.333], [1.8, 8.243, 3.703], [3.926, 1.859, 6.378], [1.876, 5.068, 4.273], [4.306, 6.241, 8.471], [7.852, 3.167, 7.096], [8.676, 5.075, 2.971], [7.768, 2.254, 8.108], [4.754, 8.1, 8.266]]}}, "run_times": ["melt and quenches on learned NEPs in LAMMPS, and an anneal on PET-MAD-S 1.6, 6 runs (108 to 110 atoms): 6,475 to 7,751 s each on 4 vCPUs (AMD EPYC).", "r²SCAN+rVV10 relaxation in VASP, 5 runs (108 to 110 atoms): 285 to 492 s each on 16 vCPUs (AMD EPYC).", "r²SCAN response to a field in VASP, 2 runs (108 to 109 atoms): 639 to 657 s each on 16 vCPUs (AMD EPYC, Intel Xeon).", "r²SCAN+rVV10 force constants in VASP, with no result: 341 s on 16 vCPUs (AMD EPYC).", "r²SCAN+rVV10 elastic constants in VASP, 5 runs (108 to 110 atoms): 563 to 828 s each on 16 vCPUs (AMD EPYC, Intel Xeon).", "HSE06 levels in VASP, 4 runs (108 to 110 atoms): 57 to 258 s each on 16 vCPUs (AMD EPYC, Intel Xeon).", "r²SCAN optical spectrum in VASP, 4 runs (108 to 110 atoms): 280 to 516 s each on 16 vCPUs (AMD EPYC).", "r²SCAN+rVV10 force constants in VASP (109 atoms): 329 s on 16 vCPUs (Intel Xeon).", "r²SCAN response to a field in VASP, with no result, 2 runs: 34 to 49 s each on 16 vCPUs (Intel Xeon)."]}